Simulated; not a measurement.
{"formula": "In8IrO8", "space_group": "Fm-3m", "property": "surface energy and work function", "of": {"face": "(1 1 1)", "termination": "3 O, with 4 In at 0.66 Å beneath it as cut"}, "method": {"name": "r²SCAN on a slab", "program": "dft", "known_error": "In our r²SCAN tests on four faces of Fe and Ni, work functions were 0.25 to 1.0 eV too low, and Fe's mean surface energy matched measurement; other magnets' are untested."}, "notes": ["The slab was started in the crystal's magnetic order, and no other was tried at the face.", "The surface stress is rough: in our test on one face of a metal, it went from 0.8 to 1.9 N/m with the mesh and the thickness.", "The cut breaks 13.2 In–O (2.25 Å) bonds per nm², for the two new faces together.", "The slab is bare and stoichiometric. A learned potential (PET-OMat) chose its cut and starting positions, from which r²SCAN relaxed it. A reconstruction may have been missed, and no other thickness was tried.", "The values leave out spin–orbit coupling.", "The remaining notes are on the crystal's structure and ground state.", "Without a U, r²SCAN can turn an insulating oxide or halide with moments into a metal.", "r²SCAN can give a metal moments that are too large, or that the real one lacks, and can choose the wrong order."], "values": {"surface_energy_J_per_m2": 0.6, "work_function_eV": 5.47, "tensile_surface_stress_averaged_over_directions_N_per_m": 1.5, "outer_atoms_move_out_from_slab_middle_A": {"O": -0.07}}, "structure": {"cell": {"a": 10.26}, "sites": [["In", "8c", 0.25, 0.25, 0.25], ["In", "24e", 0.2557, 0, 0], ["Ir", "4a", 0, 0, 0], ["O", "32f", 0.3662, 0.3662, 0.3662]], "relaxed_in": "r²SCAN", "starting_structure": "a guess, made by putting other elements into another crystal's structure, and relaxing or resizing it with learned potentials", "slab": {"atoms": 34, "thickness_A": 11.8, "surface_cell": {"a": 7.25, "b": 7.25, "gamma": 120.0}}}, "ground_state": {"method": "r²SCAN", "program": "dft", "energy_above_hull_meV_per_atom": 47, "magnetic_order": "ferromagnetic", "kind_of_order_is_decided_in_this_method": false}, "notes_on_the_results": {"notes": ["The remaining notes are on the crystal's structure and ground state.", "The ground state's Fermi level lies less than 0.1 eV below a gap of about 1.0 eV, with 1 hole between them for every 17 atoms."]}, "run_times": {"this_property": ["The learned potential PET-OMat, first guess at the structure, which DFT may not use (17 atoms): 14 s on 4 vCPUs (AMD EPYC).", "The learned potential PET-OMat, screening and relaxations of candidate slabs, 4 runs: from 83 s (at most 96 atoms, 1 face) to 4.6 min (at most 96 atoms, 7 faces) on 16 vCPUs (AMD EPYC), summing to 13 min.", "r²SCAN relaxation in a fixed cell, 5 runs (spin-polarised, cell with vacuum): from 30 s (34 atoms, 25 k-points, 5 steps) to 13 min (85 atoms, 15 k-points, 9 steps) on 16 vCPUs (AMD EPYC), summing to 28 min.", "r²SCAN single point, 7 runs: from 34 s (34 atoms, 64 k-points, spin-polarised, cell with vacuum) to 3.2 min (85 atoms, 32 k-points, cell with vacuum) on 16 vCPUs (AMD EPYC), summing to 11 min.", "Together these used 14 vCPU-hours.", "These runs were for 3 cuts of its faces together."]}}